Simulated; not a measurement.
{"formula": "AgRhF6", "space_group": "P-1", "property": "Bader charges", "method": {"name": "r²SCAN, with Bader's analysis of the density", "program": "our DFT code", "known_error": "In our tests on over 100 crystals, our DFT code's and VASP's mean charges of an element differed by 0.01 e in the median, and by about 0.3 e at most, in perchlorates, where our DFT code's match a calculation with all the electrons."}, "notes": ["A Bader charge is not an oxidation state: in a salt it's usually smaller, and in an alloy it also counts how the atoms share the space.", "Our own script averages the atoms' charges, and gives any maximum of the density on a bond between two like atoms of a non-metal or metalloid to those atoms.", "The remaining notes are on the crystal's structure and ground state.", "r²SCAN can choose the wrong magnetic order, or give one to a crystal that really has none."], "caution": "The crystal's structure or ground state is in some doubt; see the notes after the results.", "structure": {"cell": {"a": 4.983, "b": 5.032, "c": 5.539, "alpha": 113.14, "beta": 91.72, "gamma": 118.39}, "sites": [["Ag", "1a", 0, 0, 0], ["Rh", "1f", 0.5, 0, 0.5], ["F", "2i", 0.1266, 0.5792, 0.277], ["F", "2i", 0.2653, 0.1488, 0.7192], ["F", "2i", 0.4351, 0.1753, 0.2638]], "relaxed_in": "r²SCAN", "starting_structure": "a calculated one from the Materials Cloud three-dimensional crystals database, as copied in the data set Massive Atomic Diversity"}, "values": {"mean_charges_e": {"Ag": 1.26, "Rh": 2.09, "F": -0.56}, "mean_basin_volumes_Å3": {"Ag": 15.8, "Rh": 10.2, "F": 13.7}}, "ground_state": {"method": "r²SCAN", "program": "our DFT code", "energy_above_hull_meV_per_atom": 0, "magnetic_order": "ferromagnetic"}, "notes_on_the_results": {"notes": ["The remaining notes are on the crystal's structure and ground state.", "The crystal's relaxation began in space group R-3 with 8 atoms in the primitive cell, and didn't keep that symmetry.", "Without a U, the gap in r²SCAN of a compound with moments on an open d shell can be several times too narrow.", "The ground state leaves out spin–orbit coupling, which is strong on Rh, and can change or remove the moments, and with them the order and any gap."]}, "run_times": {"this_property": ["Our DFT code, r²SCAN single point with Bader charges (16 atoms, 192 k-points, spin-polarised): 33 s on 16 vCPUs (AMD EPYC)."]}}